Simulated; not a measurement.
{"formula": "Sr3ZnAl", "space_group": "Cmcm", "property": "relaxed structure and formation energy", "method": {"name": "r²SCAN+rVV10", "program": "dft", "known_error": "On layered crystals in our tests, it missed measured formation enthalpies by 0.08 eV per atom and volumes by 1.9% on average. Its competing phases and elements may have used any of our builds. Put on one zero, their energies agreed within 0.13 meV per atom in nine of ten, but about one magnetic run in fifty ended in another state."}, "notes": ["A learned potential took the relaxation's first steps, and DFT finished it. No distortion of lower symmetry was looked for, except any that an order of spins or orbitals brings, so the crystal may be unstable against one.", "The hull is built from a list of measured and predicted phases of these elements, in the same method. Most of those were relaxed by a learned potential and then loosely by DFT, which in a few left the potential's cell as it was.", "The states at the Fermi level are averaged over about 0.1 eV.", "A label such as Sr1 counts that element's sites, in the structure's order.", "Our list of phases has no other structure of this formula, so none was compared."], "caution": "Some of these results are doubtful; see the notes after them.", "structure": {"cell": {"a": 5.612, "b": 21.974, "c": 5.61}, "sites": [["Sr", "4c", 0, 0.077, 0.25], ["Sr", "4c", 0, 0.2494, 0.25], ["Sr", "4c", 0, 0.4215, 0.25], ["Zn", "4c", 0, 0.6624, 0.25], ["Al", "4c", 0, 0.8389, 0.25]], "relaxed_in": "r²SCAN+rVV10", "before_relaxation": {"source": "a guess, made by putting other elements into a known structure and scaling its cell", "space_group": "Cmcm", "cell": {"a": 5.64, "b": 21.957, "c": 5.631}, "sites": [["Sr", "4c", 0, 0.077, 0.25], ["Sr", "4c", 0, 0.2494, 0.25], ["Sr", "4c", 0, 0.4217, 0.25], ["Zn", "4c", 0, 0.6617, 0.25], ["Al", "4c", 0, 0.8407, 0.25]]}}, "values": {"formation_energy_eV_per_atom": -0.132, "energy_above_hull_meV_per_atom": 46, "cohesive_energy_eV_per_atom": 2.38, "band_gap_eV": 0.0, "states_at_fermi_level_per_eV_per_atom": 0.62, "unenhanced_sommerfeld_coefficient_mJ_per_K2_per_mol_of_atoms": 1.47, "density_g_per_cm3": 3.41, "volume_Å3_per_atom": 34.59, "magnetic_order": "none", "dimensions_of_bonding": 2, "is_polar": false, "nearest_neighbours_Å": {"Sr–Al": 3.34, "Sr–Zn": 3.36}, "neighbours": {"Sr1": "2 Al at 3.36 Å, 2 Zn at 3.38 Å and 5 Sr (1 at 3.79 and 4 at 3.97 Å)", "Sr2": "4 Zn (2 at 3.39 and 2 at 3.41 Å), 4 Al (2 at 3.41 and 2 at 3.43 Å) and 6 Sr (1 at 3.78, 1 at 3.79 and 4 at 3.97 Å)", "Sr3": "2 Al at 3.34 Å, 2 Zn at 3.36 Å and 5 Sr (1 at 3.78 and 4 at 3.97 Å)", "Zn": "8 Sr at 3.36 to 3.41 Å", "Al": "8 Sr at 3.34 to 3.43 Å"}, "shortest_distances_of_other_pairs_Å": {"Zn–Al": 3.88}, "lowest_mixture_of_other_formulas": [{"formula": "Sr8Al7", "space_group": "P2_13", "share_of_atoms": 0.429, "formation_energy_eV_per_atom": -0.245, "structure_is_from": "the Materials Project"}, {"formula": "SrZn", "space_group": "Pnma", "share_of_atoms": 0.4, "formation_energy_eV_per_atom": -0.184, "structure_is_from": "the Materials Project"}, {"formula": "Sr", "share_of_atoms": 0.171}], "energy_above_that_mixture_meV_per_atom": 46}, "notes_on_the_results": {"notes": ["The strongest bonds, judged by their lengths, form layers, and the shortest contact between those is Sr–Sr at 4.40 Å.", "The formation energy is relative to fcc Sr (ferromagnetic in r²SCAN+rVV10, unlike the real metal; the moments lower that metal by about 8 meV per Sr atom), hcp Zn and fcc Al.", "No lower state came from starting with parallel or opposed spins. The first, coarse run had moments, which died in the relaxation.", "The Sr–Sr contact of 4.40 Å isn't counted as a bond, but is at most 5% longer than the bonds in Sr metal, so the crystal's bonding may well be three-dimensional after all."]}, "run_times": {"relaxation_and_ground_state": ["The learned potential PET-MAD, first guess at the structure, which DFT may not use (10 atoms): 11 s on 4 vCPUs (AMD EPYC).", "r²SCAN+rVV10 single point, 4 runs (10 atoms): from 9 s (100 k-points, light settings) to 28 s (32 k-points, spin-polarised) on 4 vCPUs (AMD EPYC), summing to 61 s.", "r²SCAN+rVV10 single point, 7 runs (spin-polarised, light settings): from 10 s (10 atoms, 100 k-points) to 41 s (20 atoms, 50 k-points) on 16 vCPUs (AMD EPYC), summing to 2.9 min.", "r²SCAN+rVV10 relaxation, 3 runs (10 atoms): from 15 s (280 k-points, 4 steps) to 34 s (128 k-points, spin-polarised, 5 steps) on 16 vCPUs (AMD EPYC), summing to 79 s.", "r²SCAN+rVV10 single point with band energies (10 atoms, 128 k-points, bands at 116 k-points): 15 s on 16 vCPUs (AMD EPYC).", "Together these used 76 vCPU-minutes."]}}